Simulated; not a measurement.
{"formula": "Mg3Au2Ga", "space_group": "Immm", "property": "Mössbauer parameters", "of": {"nucleus": "197Au"}, "method": {"name": "r²SCAN", "program": "dft", "known_error": "Those of linear gold(I) were 11 to 38% too small, and those of square-planar gold(III) up to 1.9 mm/s off, most of all where the measured one is near zero."}, "notes": ["Spin–orbit coupling is left out, which can move the gradients at and beside Au. In our tests it moved some heavy elements' by next to nothing, and Bi's in Bi₂Se₃ by over half.", "The line was fitted to shifts from −1.47 to +2.45 mm/s, so one outside that range may be further off."], "caution": "The crystal's structure or ground state is in some doubt; see the notes after the results.", "values": {"sites": {"Au": {"isomer_shift_mm_per_s": null, "quadrupole_splitting_mm_per_s": -0.46, "Vzz_1e21_V_per_m2": -4.13, "asymmetry": 0.54, "Vzz_axis": "along c (towards a neighbouring Mg)"}}}, "structure": {"cell": {"a": 3.988, "b": 3.969, "c": 14.404}, "sites": [["Mg", "2a", 0, 0, 0], ["Mg", "4j", 0.5, 0, 0.3196], ["Au", "4j", 0.5, 0, 0.1311], ["Ga", "2c", 0.5, 0.5, 0]], "relaxed_in": "r²SCAN", "starting_structure": "a calculated one from the Alexandria database"}, "ground_state": {"method": "r²SCAN", "program": "dft", "energy_above_hull_meV_per_atom": 52, "magnetic_order": "none"}, "notes_on_the_results": {"notes": ["The parameters are for atoms at rest. Velocities are for the γ ray of 77.3 keV. The splitting has the sign of eQVzz, for the ground level's tabulated quadrupole moment Q of +547 mb (Stone, IAEA, INDC(NDS)-0833, 2021).", "At Au the isomer shift comes out as +6.16 mm/s.", "At Au, a coarser mesh of k-points changes the quadrupole splitting by 0.04 mm/s.", "By Löwdin's projections in the DFT code, Au's d orbitals hold 9.77 electrons, and dxy + dx²−y² − (dxz + dyz)/2 − dz² is +0.02, with z along the axis of Vzz. These counts move charge from anions to cations, so they compare only between sites with like neighbours, and to about 0.03 electron. A positive imbalance makes Vzz more positive, but uneven p orbitals, which aren't counted, often outweigh it.", "The isomer shift is against a source in Pt, from the density at the nucleus by a straight line that is fitted to the measured shifts of 12 sites. It misses those by nearly a fifth of their range, so the shift isn't given as a value.", "The remaining notes are on the crystal's structure and ground state.", "Another structure of this formula, one from Alexandria in space group P4/mmm, lies 19 meV per atom below the crystal."]}, "run_times": {"this_property": ["r²SCAN single point with electric field gradients (6 atoms, 3,456 k-points): 2.1 min on 4 vCPUs (Intel Xeon).", "r²SCAN single point with electric field gradients on a coarser k-mesh as a check (6 atoms, 1,728 k-points): 26 s on 4 vCPUs (Intel Xeon).", "r²SCAN single point (6 atoms, 800 k-points): 20 s on 4 vCPUs (Intel Xeon).", "Together these used 12 vCPU-minutes."]}}